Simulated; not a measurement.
{"formula": "HgSbI3", "space_group": "R-3", "property": "orbital make-up of the electronic states", "method": {"name": "r²SCAN+rVV10, with Löwdin's projections of the states", "program": "our DFT code", "known_error": "In our tests on 61 crystals, our DFT code and VASP agreed within 0.05 eV on a centre and 1 point on a share nine times in ten, but another choice of orbitals often changes a share by 10 to 60% of itself, and typically moves a centre by 0.1 eV, or by 0.3 for an early metal's d and 0.7 for a metal's p."}, "notes": ["Our DFT code projects the states on free atoms' orbitals, made orthogonal by Löwdin's method, and our own script averages over energy, so counts and shares are approximate.", "A shell's centre is the mean energy of the middle 80% of its filled states, over all its element's atoms, and its marks are the means around their 10% and 90% points. Its count includes its share of the bonds, so a formally empty shell has one too.", "Energies are from the valence-band top, and states are counted down to −17 eV. A shell may have gaps between its marks, so its centre is a mean and needn't be a level. Weight in a distant band can pull a mark far out, and the centre too.", "The shares of the highest filled and the lowest empty state are means over any states that are degenerate with them. Those within 0.3 eV can differ, since a flatter band nearby can outweigh that state.", "These states are calculated without spin–orbit coupling, which would split Hg 5d, I 5p and Sb 5p.", "The remaining notes are on the crystal's structure and ground state.", "The gap of a halide in r²SCAN+rVV10 is typically 25 to 35% too narrow, by our tests.", "With spin–orbit coupling a gap in r²SCAN+rVV10 is usually too narrow, so it needn't be nearer the real one than the gap without."], "caution": "Some of these results are doubtful; see the notes after them.", "values": {"filled_shells": {"Hg 5d": {"electrons_per_atom": 10.0, "centre_eV": -4.94, "lower_mark_eV": -5.0, "upper_mark_eV": -4.8}, "Sb 5s": {"electrons_per_atom": 2.0, "centre_eV": -8.79, "lower_mark_eV": -12.7, "upper_mark_eV": -1.4}, "Sb 5p": {"electrons_per_atom": 2.4, "centre_eV": null, "lower_mark_eV": null, "upper_mark_eV": -2.8}, "I 5p": {"electrons_per_atom": 5.2, "centre_eV": -2.49, "lower_mark_eV": -4.5, "upper_mark_eV": -1.1}}, "shares_within_0.3_eV_of_the_valence_band_top_percent": {"I 5p": 49, "Sb 5s": 8, "Sb 5p": 2, "the rest": 41}, "shares_within_0.3_eV_of_the_conduction_band_bottom_percent": {"Sb 5p": 58, "I 5p": 32, "the rest": 10}, "shares_of_the_highest_filled_state_percent": {"I 5p": 48, "Sb 5s": 8, "the rest": 44}, "shares_of_the_lowest_empty_state_percent": {"Sb 5p": 60, "I 5p": 29, "the rest": 10}}, "structure": {"cell": {"a": 7.369, "c": 27.7}, "sites": [["Hg", "6c", 0, 0, 0.165], ["Sb", "6c", 0, 0, 0.3341], ["I", "18f", 0.0054, 0.3401, 0.065]], "relaxed_in": "r²SCAN+rVV10", "starting_structure": "a calculated one from the Alexandria database"}, "ground_state": {"method": "r²SCAN+rVV10", "program": "our DFT code", "energy_above_hull_meV_per_atom": 122, "magnetic_order": "none"}, "notes_on_the_results": {"notes": ["Part of Sb 5p lies far down, among the s bands, which pull its lower mark down to −10.7 eV, and can pull its centre too, which comes out at −4.55 eV, so neither is given as a value.", "The rest of the states lies in shells that aren't named, such as most elements' outer s, or in no orbital, as between the atoms. At the valence-band top it is so large that the named shells are a poor description. Most metals' empty p shells aren't projected on, so their neighbours' counts and shares take in part of that weight.", "The remaining notes are on the crystal's structure and ground state.", "The crystal's strongest bonds, judged by their lengths, formed layers before its relaxation, and now form a three-dimensional network."]}, "run_times": {"this_property": ["Our DFT code, r²SCAN+rVV10 single point with density of states (10 atoms, 4×4×4 k-mesh, 9×9×9 k-mesh for the density of states): 35 s on 16 vCPUs (Intel Xeon)."]}}